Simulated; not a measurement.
{"formula": "BaCrF6", "space_group": "C2/m", "property": "orbital make-up of the electronic states", "method": {"name": "r²SCAN+U (U = 1 eV on Cr), with Löwdin's projections of the states", "program": "our DFT code", "known_error": "In our tests on eleven compounds of Cr to Ni, VASP's U, which acts on other orbitals than our DFT code's, gave the d states 1 to 9 points more of the valence edge, in one made the lowest empty state another band's, and moved the d states' centre up by up to 0.4 eV and the anion's p down by up to 0.6 in the five where those were compared, while another choice of orbitals often changes a share by 10 to 60% of itself."}, "notes": ["Our DFT code projects the states on free atoms' orbitals, made orthogonal by Löwdin's method, and our own script averages over energy, so counts and shares are approximate.", "A shell's centre is the mean energy of the middle 80% of its filled states, over all its element's atoms, and its marks are the means around their 10% and 90% points. Its count includes its share of the bonds, so a formally empty shell has one too.", "What a shell has below the lowest energy that is counted, as in the 2s bands of N, O and F, is left out, so its count can be short.", "Energies are from the valence-band top, and states are counted down to −12 eV, or −17 for Ba 5p. A shell may have gaps between its marks, so its centre is a mean and needn't be a level. Weight in a distant band can pull a mark far out, and the centre too.", "The U lowers the filled states of the shell that it acts on and raises the empty ones, so these figures depend on its size.", "The shares of the highest filled and the lowest empty state are means over any states that are degenerate with them. Those within 0.3 eV can differ, since a flatter band nearby can outweigh that state.", "The rest of the states lies in shells that aren't named, such as most elements' outer s, or in no orbital, as between the atoms. Most metals' empty p shells aren't projected on, so their neighbours' counts and shares take in part of that weight.", "The empty d shell of Ba is projected on for the shares, and not for the counts.", "The d shell of Ba is wide enough to take in part of the neighbours' states, so its weight in the filled states can be too high.", "These states are calculated without spin–orbit coupling, which would split Ba 5p.", "The remaining notes are on the crystal's structure and ground state.", "In our tests on five chlorides and bromides, the gap in r²SCAN with a U was up to 1.5 eV too narrow. We have tested no fluoride, whose gap may be several eV too narrow.", "r²SCAN+U can choose the wrong magnetic order, or give one to a crystal that really has none.", "With a U, an order of the d orbitals can distort a crystal far more than it really does."], "caution": "The crystal's structure or ground state is in some doubt; see the notes after the results.", "values": {"filled_shells": {"Ba 5p": {"electrons_per_atom": 6.0, "centre_eV": -9.72, "lower_mark_eV": -9.9, "upper_mark_eV": -8.5}, "Cr 3d": {"electrons_per_atom": 3.6, "centre_eV": -3.37, "lower_mark_eV": -5.1, "upper_mark_eV": -0.2}, "F 2p": {"electrons_per_atom": 5.6, "centre_eV": -3.05, "lower_mark_eV": -4.8, "upper_mark_eV": -1.7}}, "shares_within_0.3_eV_of_the_valence_band_top_percent": {"Cr 3d": 54, "F 2p": 41, "Ba 5d": 1, "the rest": 4}, "shares_within_0.3_eV_of_the_conduction_band_bottom_percent": {"Cr 3d": 70, "F 2p": 26, "Ba 5d": 1, "the rest": 4}, "shares_of_the_highest_filled_state_percent": {"Cr 3d": 50, "F 2p": 47, "Ba 5d": 1, "the rest": 2}, "shares_of_the_lowest_empty_state_percent": {"Cr 3d": 72, "F 2p": 23, "Ba 5d": 1, "the rest": 4}, "other_spins_edge_below_the_valence_band_top_eV": 1.25, "other_spins_edge_above_the_conduction_band_bottom_eV": 1.5, "top_and_bottom_have_opposite_spins": false}, "structure": {"cell": {"a": 6.433, "b": 7.429, "c": 4.774, "beta": 102.79}, "sites": [["Ba", "2a", 0, 0, 0], ["Cr", "2d", 0, 0.5, 0.5], ["F", "4i", 0.2289, 0, 0.577], ["F", "8j", 0.0949, 0.3299, 0.7697]], "relaxed_in": "r²SCAN+U (U = 1 eV on Cr)", "starting_structure": "a measured one from the Crystallography Open Database"}, "ground_state": {"method": "r²SCAN+U", "program": "our DFT code", "energy_above_hull_meV_per_atom": 0, "magnetic_order": "ferromagnetic", "kind_of_order_is_decided_in_this_method": false}, "notes_on_the_results": {"notes": ["The highest energy at which Ba 5p holds most of the states is −9.59 eV, and the next band begins 4.05 eV above that.", "The remaining notes are on the crystal's structure and ground state.", "The crystal's relaxation began in space group R-3m with 8 atoms in the primitive cell, and didn't keep that symmetry.", "Learned potentials relaxed some other structures of this formula and put them higher, and DFT didn't calculate them, so one may still be lower.", "The magnetic order is undecided, since the lowest states are too close to rank with confidence.", "The gap depends on the order: in r²SCAN+U and on the same k-points, another state, with opposed spins and no net moment, has a gap that is 0.10 eV wider.", "The electrons with a U may settle in several states, and this is the lowest that a search found in this cell."]}, "run_times": {"this_property": ["Our DFT code, r²SCAN+U single point with density of states, 2 runs (8 atoms, 6×6×6 k-mesh, 12×12×12 k-mesh for the density of states, spin-polarised): 20 to 23 s each on 16 vCPUs (AMD EPYC).", "Of these, the runs added for the analysis of the shells used 6.1 vCPU-minutes.", "Of these, the runs added for the analysis of the band edges used 5.3 vCPU-minutes."]}}